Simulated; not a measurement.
{"formula": "ZnCoP2O7", "space_group": "P2_1/c", "property": "relaxed structure and formation energy", "method": {"name": "r²SCAN+U (U = 2.3 eV on Co)", "program": "dft", "known_error": "On oxides and halides with a U in our tests, it missed measured formation enthalpies by 0.03 eV per atom and volumes by 1% on average. Its competing phases and elements may have used any of our builds. Put on one zero, their energies agreed within 0.13 meV per atom in nine of ten, but about one magnetic run in fifty ended in another state."}, "notes": ["A learned potential took the relaxation's first steps, and DFT finished it. No distortion of lower symmetry was looked for, except any that an order of spins or orbitals brings, so the crystal may be unstable against one.", "The hull is built from a list of measured and predicted phases of these elements, in the same method. Most of those were relaxed by a learned potential and then loosely by DFT, which in a few left the potential's cell as it was.", "The energies of the metals with a U, and of O₂, F₂ and Cl₂, each have a shift that is fitted to measured formation enthalpies.", "A label such as P1 counts that element's sites, in the structure's order.", "The formation energy is relative to hcp Zn, Co's fitted energy, black P (measured enthalpies usually start from red P or else from white P, which lies higher) and O₂'s fitted energy.", "In our tests on oxides, the gap in r²SCAN with a U missed measured ones by 0.5 eV on average, and was about as often too wide as too narrow.", "r²SCAN+U can choose the wrong magnetic order, or give one to a crystal that really has none."], "caution": "Some of these results are doubtful; see the notes after them.", "structure": {"cell": {"a": 6.991, "b": 8.36, "c": 9.011, "beta": 113.16}, "sites": [["Zn", "4e", 0.1947, 0.058, 0.3161], ["Co", "4e", 0.2685, 0.0737, 0.8926], ["P", "4e", 0.0321, 0.7236, 0.9681], ["P", "4e", 0.4385, 0.7318, 0.258], ["O", "4e", 0.0179, 0.0899, 0.6566], ["O", "4e", 0.0543, 0.6135, 0.3997], ["O", "4e", 0.1237, 0.2317, 0.4515], ["O", "4e", 0.2493, 0.6692, 0.0999], ["O", "4e", 0.3803, 0.2398, 0.2965], ["O", "4e", 0.385, 0.61, 0.8097], ["O", "4e", 0.474, 0.5985, 0.3818]], "relaxed_in": "r²SCAN+U (U = 2.3 eV on Co)", "before_relaxation": {"source": "a calculated one from the Materials Project", "space_group": "P2_1/c", "cell": {"a": 7.066, "b": 8.418, "c": 9.146, "beta": 113.22}, "sites": [["Zn", "4e", 0.1975, 0.0584, 0.3188], ["Co", "4e", 0.2672, 0.0711, 0.8925], ["P", "4e", 0.0325, 0.7261, 0.9688], ["P", "4e", 0.4405, 0.7334, 0.2595], ["O", "4e", 0.0154, 0.0916, 0.6542], ["O", "4e", 0.0539, 0.6111, 0.399], ["O", "4e", 0.1239, 0.2349, 0.4521], ["O", "4e", 0.2488, 0.6744, 0.1019], ["O", "4e", 0.3805, 0.2432, 0.2969], ["O", "4e", 0.3914, 0.6099, 0.8162], ["O", "4e", 0.4762, 0.5968, 0.3794]]}}, "values": {"formation_energy_eV_per_atom": -2.21, "energy_above_hull_meV_per_atom": 0, "band_gap_eV": 3.75, "gap_is_direct": true, "least_direct_gap_eV": 3.75, "density_g_per_cm3": 4.09, "volume_Å3_per_atom": 11.0, "magnetic_order": "antiferromagnetic", "kind_of_order_is_decided_in_this_method": true, "net_moment_μB_per_formula_unit": 0.0, "dimensions_of_bonding": 3, "is_polar": false, "nearest_neighbours_Å": {"P–O": 1.5, "Zn–O": 1.95, "Co–O": 2.06}, "neighbours": {"Zn": "5 O at 1.95 to 2.09 Å", "Co": "6 O at 2.06 to 2.18 Å [CoO₆ octahedron, angles 77 to 112°]", "P1 and P2": "4 O at 1.50 to 1.60 Å", "O1, O2, O3 and O5": "1 P at 1.52 to 1.53 Å, 1 Zn at 2.02 to 2.09 Å and 1 Co at 2.08 to 2.18 Å", "O4": "2 P at 1.58 and 1.60 Å (142° apart)", "O6": "1 P at 1.50 Å and 1 Zn at 1.95 Å (P–O–Zn 154°)", "O7": "1 P at 1.53 Å and 2 Co at 2.06 and 2.13 Å"}, "shortest_distances_of_other_pairs_Å": {"Zn–Co": 3.15, "Co–Co": 3.29}, "lowest_mixture_of_other_formulas": [{"formula": "Co2P2O7", "space_group": "P2_1/c", "share_of_atoms": 0.5, "formation_energy_eV_per_atom": -2.133, "structure_is_from": "the Materials Project"}, {"formula": "Zn2P2O7", "space_group": "Pbcm", "share_of_atoms": 0.5, "formation_energy_eV_per_atom": -2.282, "structure_is_from": "the Materials Project"}], "energy_above_that_mixture_meV_per_atom": -2}, "measured": ["Measured: volume 10.92 Å³/atom (294 K, diffraction)."], "notes_on_the_results": {"notes": ["Through its 5 O, Zn shares edges with 2 Co, and corners with 5 P. Through its 6 O, Co shares edges with 2 Zn and 1 Co, and corners with 6 P. Through its 4 O, P1 shares corners with 3 Zn, 3 Co and 1 P (P–O–P 142°). Through its 4 O, P2 shares corners with 2 Zn, 3 Co and 1 P (P–O–P 142°).", "The Zn₂P₂O₇ in the mixture lies 3 meV per atom below a measured form, which is in space group C2/c (COD 2310787).", "Learned potentials relaxed some other structures of this formula and put them higher, and DFT didn't calculate them, so one may still be lower. The nearest is in space group P-1, and is estimated to lie about 25 meV per atom higher.", "The relaxed crystal is itself among the listed phases, one from the Materials Project, and the Materials Project or the COD lists a sample in its space group.", "Occupations of the d shells' natural orbitals, out of 1 for each spin, with U = 2.3 eV on Co: Co, majority 1.00 × 4, 0.99 and minority 1.00 × 2, 0.10, 0.09, 0.03.", "The electrons with a U may settle in several states, and this is the lowest that a search found in this cell.", "The band gap is direct, at the zone-boundary point k = (0.5, 0, 0). The conduction bands are as low at the zone-boundary point k = (0, 0, 0.5), to within 0.01 eV. Here k is in the reciprocal axes of the conventional cell."]}, "run_times": {"relaxation_and_ground_state": ["The learned potential PET-OMat, first guess at the structure, which DFT may not use (44 atoms): 15 s on 4 vCPUs (Intel Xeon).", "r²SCAN+U single point, 24 runs: from 8 s (44 atoms, 24 k-points, light settings) to 1.9 min (44 atoms, 72 k-points, spin-polarised) on 16 vCPUs, summing to 12 min.", "r²SCAN+U search for the lowest filling of the orbitals, 2 runs (44 atoms, 6 k-points, spin-polarised, light settings): 54 s to 40 min each on 4 vCPUs (AMD EPYC).", "r²SCAN+U relaxation (44 atoms, 24 k-points, spin-polarised, 6 steps): 36 s on 16 vCPUs (AMD EPYC).", "r²SCAN+U single point with band energies, 2 runs (44 atoms, 72 k-points, spin-polarised): 72 s (bands at 60 k-points) and 99 s (bands at 108 k-points) on 16 vCPUs (AMD EPYC).", "Together these used 6.8 vCPU-hours."]}}